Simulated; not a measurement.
{"formula": "Y3RuPd2", "space_group": "P4/mmm", "property": "plasma frequency and Fermi velocity", "method": {"name": "r²SCAN", "program": "The DFT code and BoltzTraP2 26.3.1", "known_error": "In our tests on 28 metals, its plasma frequencies missed the measured ones by 13% in the median and were mostly too high, most of all in the magnets Fe and FeSn, at 1.7 and 2.6 times the measured."}, "notes": ["BoltzTraP2 interpolated the bands from 1045 irreducible k-points. The sums over the Fermi surface are at 300 K, without spin–orbit coupling. The plasma frequency is Drude's, unscreened. All electrons are taken to have one mean free path λ, which isn't calculated. Correlations that make electrons heavier are left out."], "values": {"plasma_frequency_eV": 4.77, "rms_fermi_velocity_1e5_m_per_s": 6.34, "resistivity_times_mean_free_path_1e-16_ohm_m2": 14.6, "lowest_plasma_frequency_eV": 4.18, "highest_plasma_frequency_eV": 5.78, "resistivity_times_mean_free_path_along_best_axis_1e-16_ohm_m2": 10.6, "resistivity_times_mean_free_path_along_worst_axis_1e-16_ohm_m2": 18.1}, "structure": {"cell": {"a": 3.44, "c": 10.516}, "sites": [["Y", "1a", 0, 0, 0], ["Y", "2g", 0, 0, 0.3423], ["Ru", "1d", 0.5, 0.5, 0.5], ["Pd", "2h", 0.5, 0.5, 0.1668]], "relaxed_in": "r²SCAN", "starting_structure": "a calculated one from the Alexandria database"}, "ground_state": {"method": "r²SCAN", "program": "dft", "energy_above_hull_meV_per_atom": 11, "magnetic_order": "none"}, "notes_on_the_results": {"notes": ["The plasma frequency is 4.18 eV in the ab plane and 5.78 along c, with a root mean square of 4.77. On their own k-mesh, these sums have 0.45 states per eV and atom at the Fermi level.", "The resistivity times λ is 18.1 × 10⁻¹⁶ Ω m² in the ab plane and 10.6 along c, with a harmonic mean of 14.6."]}, "run_times": {"this_property": ["r²SCAN single point with band energies, 2 runs (6 atoms, 384 k-points): 13 s (bands at 72 k-points) and 17 s (bands at 168 k-points) on 4 vCPUs (AMD EPYC).", "r²SCAN single point with band energies, 5 runs (6 atoms, 384 k-points): from 8 s (bands at 320 k-points) to 13 s (bands at 1,045 k-points) on 16 vCPUs (AMD EPYC), summing to 48 s.", "BoltzTraP2, band interpolation and Boltzmann transport, 4 runs (6 atoms, 5 bands): from 8 s (72 irreducible k-points) to 11 s (1,045 irreducible k-points) on 4 vCPUs (AMD EPYC), summing to 35 s.", "Together these used 17 vCPU-minutes."]}}